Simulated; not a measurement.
{"formula": "Pd2Te3", "space_group": "R-3m", "property": "relaxed structure and formation energy", "method": {"name": "r²SCAN+rVV10", "program": "dft", "known_error": "On layered crystals in our tests, it missed measured formation enthalpies by 0.08 eV per atom and volumes by 1.9% on average. Its competing phases and elements may have used any of our builds. Put on one zero, their energies agreed within 0.13 meV per atom in nine of ten, but about one magnetic run in fifty ended in another state."}, "notes": ["A learned potential took the relaxation's first steps, and DFT finished it. No distortion of lower symmetry was looked for, except any that an order of spins or orbitals brings, so the crystal may be unstable against one.", "The values with spin–orbit coupling rest on a further run, with no atom moved. All the others leave it out.", "The hull is built from a list of measured and predicted phases of these elements, in the same method. Most of those were relaxed by a learned potential and then loosely by DFT, which in a few left the potential's cell as it was.", "In our tests the cohesive energies of 22 transition metals missed by 0.4 eV per atom on average, and a compound carries its elements' errors in proportion.", "The states at the Fermi level are averaged over about 0.1 eV.", "A label such as Pd1 counts that element's sites, in the structure's order.", "The formation energy is relative to fcc Pd (ferromagnetic in r²SCAN+rVV10, unlike the real metal; the moments lower that metal by about 10 meV per Pd atom) and trigonal Te."], "structure": {"cell": {"a": 4.036, "c": 50.158}, "sites": [["Pd", "6c", 0, 0, 0.0516], ["Pd", "6c", 0, 0, 0.153], ["Te", "6c", 0, 0, 0.2542], ["Te", "6c", 0, 0, 0.3578], ["Te", "6c", 0, 0, 0.4622]], "relaxed_in": "r²SCAN+rVV10", "before_relaxation": {"source": "a calculated one, made by putting other elements into a structure from the Materials Project or the Crystallography Open Database and relaxing it with the learned potential PET-OMat", "space_group": "R-3m", "cell": {"a": 4.101, "c": 50.604}, "sites": [["Pd", "6c", 0, 0, 0.0521], ["Pd", "6c", 0, 0, 0.153], ["Te", "6c", 0, 0, 0.2546], ["Te", "6c", 0, 0, 0.3588], ["Te", "6c", 0, 0, 0.4632]]}}, "values": {"formation_energy_eV_per_atom": -0.338, "energy_above_hull_meV_per_atom": 21, "cohesive_energy_eV_per_atom": 3.62, "band_gap_eV": 0.0, "states_at_fermi_level_per_eV_per_atom": 0.35, "unenhanced_sommerfeld_coefficient_mJ_per_K2_per_mol_of_atoms": 0.83, "density_g_per_cm3": 8.39, "volume_Å3_per_atom": 23.59, "magnetic_order": "none", "formation_energy_with_spin_orbit_eV_per_atom": -0.331, "band_gap_with_spin_orbit_eV": 0.0, "states_at_fermi_level_with_spin_orbit_per_eV_per_atom": 0.36, "dimensions_of_bonding": 2, "is_polar": false, "nearest_neighbours_Å": {"Pd–Te": 2.63}, "neighbours": {"Pd1": "6 Te (3 at 2.70 and 3 at 2.71 Å) [PdTe₆ octahedron, angles 83 to 97°]", "Pd2": "3 Te at 2.63 Å and 3 Pd at 2.70 Å [3 more Te at 3.48 Å]", "Te1": "3 Pd at 2.71 Å", "Te2": "3 Pd at 2.70 Å", "Te3": "3 Pd at 2.63 Å"}, "lowest_mixture_of_other_formulas": [{"formula": "PdTe2", "space_group": "P-3m1", "share_of_atoms": 0.75, "formation_energy_eV_per_atom": -0.349, "structure_is_from": "the Materials Project"}, {"formula": "Pd3Te2", "space_group": "R32", "share_of_atoms": 0.25, "formation_energy_eV_per_atom": -0.389, "structure_is_from": "OQMD"}], "energy_above_that_mixture_meV_per_atom": 21}, "notes_on_the_results": {"notes": ["Through its 6 Te, Pd1 shares edges with 6 Pd. Through its 3 Te, Pd2 shares corners with 6 Pd (Pd–Te–Pd 100°).", "The strongest bonds, judged by their lengths, form layers, and the shortest contact between those is Te–Te at 3.39 Å.", "Another structure of this formula, one from OQMD in space group P-3m1, lies 9 meV per atom below the crystal. That structure has a formation energy of −0.347 eV per atom and 23.2 Å³ per atom, and is listed with 10 atoms in its primitive cell. On its own mesh of k-points, that structure's gap is zero in r²SCAN+rVV10.", "The relaxed crystal is itself among the listed phases, one built by analogy with a form of Pt₂Te₃.", "No lower state came from starting with parallel spins."]}, "run_times": {"relaxation_and_ground_state": ["The learned potential PET-MAD, first guess at the structure, which DFT may not use (10 atoms): 12 s on 4 vCPUs (AMD EPYC).", "r²SCAN+rVV10 single point (10 atoms, 49 k-points, spin-polarised): 7 s on 16 vCPUs (AMD EPYC).", "r²SCAN+rVV10 single point, 3 runs (10 atoms, 169 k-points, light settings): from 9 s to 13 s (spin-polarised) on 4 vCPUs (Intel Xeon), summing to 32 s.", "r²SCAN+rVV10 relaxation (10 atoms, 196 k-points, 6 steps): 20 s on 4 vCPUs (Intel Xeon 6975P-C).", "r²SCAN+rVV10 relaxation (10 atoms, 400 k-points, 5 steps): 10 s on 16 vCPUs (AMD EPYC).", "r²SCAN+rVV10 single point with band energies (10 atoms, 200 k-points, bands at 111 k-points): 48 s on 4 vCPUs (Intel Xeon Platinum 8259CL).", "r²SCAN+rVV10 single point with density of states (10 atoms, 100 k-points, 800-point k-mesh for the density of states): 12 s on 4 vCPUs (AMD EPYC 9R45).", "r²SCAN+rVV10+SOC single point with density of states (10 atoms, 100 k-points, 800-point k-mesh for the density of states): 59 s on 16 vCPUs (Intel Xeon).", "Together these used 29 vCPU-minutes."]}}